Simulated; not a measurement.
{"formula": "MgScO(BO3)", "space_group": "Pmc2_1", "property": "large polarons", "method": {"name": "r²SCAN, by Fröhlich's model and Feynman's solution of it, from the band masses, the Born charges and the vibrations at Γ", "program": "dft", "known_error": "In our tests on six simple semiconductors and halides, the electrons' coupling lay within 20% of the value that follows from measurements in five (listed by Devreese, arXiv:cond-mat/0004497) and was half of it in CuCl (whose measured phonon we took from memory), and holes, edges of d or f bands and compounds of Pb, Bi or Po weren't tested."}, "notes": ["Masses are in electron masses, at the polar phonons' energy from each band edge, and α is the Fröhlich coupling. The model leaves out short-range forces, which can trap a carrier whatever its α.", "Here k is in the reciprocal vectors of the cell that is given.", "The remaining notes are on the crystal's structure and ground state.", "The gap in r²SCAN is typically 20 to 30% too narrow, by our tests."], "caution": "The crystal's structure or ground state is in some doubt; see the notes after the results.", "structure": {"cell": {"a": 3.217, "b": 9.445, "c": 9.432}, "sites": [["Mg", "2a", 0, 0.0596, 0], ["Mg", "2a", 0, 0.3163, 0.4782], ["Sc", "2b", 0.5, 0.1667, 0.7064], ["Sc", "2b", 0.5, 0.4451, 0.1983], ["B", "2a", 0, 0.3707, 0.9267], ["B", "2b", 0.5, 0.1249, 0.2724], ["O", "2a", 0, 0.1333, 0.5866], ["O", "2a", 0, 0.2412, 0.8639], ["O", "2a", 0, 0.381, 0.0728], ["O", "2a", 0, 0.497, 0.8495], ["O", "2b", 0.5, 0.0035, 0.3566], ["O", "2b", 0.5, 0.1082, 0.129], ["O", "2b", 0.5, 0.2583, 0.3348], ["O", "2b", 0.5, 0.3678, 0.611]], "relaxed_in": "r²SCAN", "starting_structure": "a calculated one from the Materials Project"}, "values": {"electron_frohlich_coupling": 4.68, "electron_polaron_binding_meV": 381, "electron_polaron_mass_m_e": null, "hole_frohlich_coupling": null, "hole_polaron_binding_meV": null, "hole_polaron_mass_m_e": null, "mean_longitudinal_polar_phonon_meV": 76}, "ground_state": {"method": "r²SCAN", "program": "dft", "energy_above_hull_meV_per_atom": 18, "magnetic_order": "none"}, "notes_on_the_results": {"notes": ["ε∞ is 3.30 and ε₀ is 11.8, and 1/ε∞ − 1/ε₀, as a mean over directions, is 0.217. The longitudinal polar modes that screen most lie between 32 and 163 meV. One mean stands for them only roughly.", "Electrons, at Γ: the conductivity mass is 1.8, and α uses ⟨√m⟩² = 2.4. Summed over the polar modes, α is 4.68, and with a mean phonon of 76 meV the length √(ħ/2mω) is 4.6 Å. The polaron is bound by 381 meV, and its mass is 11. With the band's anisotropy, the coupling adds to the polaron's mass, to first order, as α = 6.77 would in a round band. By direction and band, the masses run from about 0.72 to 24 or more, so one mass stands for them only roughly. The polaron's mass counts as no value, since at so strong a coupling it rises steeply with any error in α, and the carrier may trap itself.", "Holes, at a point near k = (0.17, 0.5, 0.28): the conductivity mass is 9.4, and α uses ⟨√m⟩² = 8.7, over 2 bands. Summed over the polar modes, α is 8.82, and with a mean phonon of 77 meV the length √(ħ/2mω) is 2.4 Å. The polaron is bound by 854 meV, and its mass is 880. With the band's anisotropy, the coupling adds to the polaron's mass, to first order, as α = 11.62 would in a round band. The bands' mixing, which is left out, would make the polaron heavier. By direction and band, the masses run from about 3.0 to 110 or more, so one mass stands for them only roughly. The polaron's binding and mass are unsure, since so strongly coupled a carrier may well trap itself and hop, which a large polaron's model doesn't describe. Another valley at a point near k = (0.5, 0.12, 0.01), 0.07 eV further from the gap, is left out. None of these numbers for the holes counts as a value, since in some directions their band turns back short of the energy at which its mass is fitted, so that the fitted masses jump from one direction to the next.", "Each band within 0.12 eV of an edge is calculated out to 0.4 Å⁻¹ from it, and interpolated smoothly between the calculated directions. The conductivity mass is from the carriers' mean squared speed in those bands, by Boltzmann's weights. Their kT is set to two fifths of the phonons' energy, so that a parabolic band's current would be carried at that energy.", "For the coupling and the range of masses, a band is taken as a parabola in each direction, which understates α and the polaron's mass where it flattens further out. Where it doesn't reach the phonons' energy, the parabola is fitted where it comes nearest to that, and is rough. In the coupling, a split-off band counts by its Boltzmann factor at 300 K, or is left out if it's over 0.04 eV away and flat in some direction. A polaron's mass is the conductivity mass times the factor that Feynman's whole solution gives for the ellipsoid that best fits its band.", "The remaining notes are on the crystal's structure and ground state.", "The crystal lies 18 meV per atom above another structure of this formula, one from OQMD in space group Pnma."]}, "run_times": {"this_property": ["r²SCAN DFPT Γ-point phonons, permittivity and Born charges with their ground state (28 atoms, 32 k-points, further k-points of its own for the field's response): 2.5 min on 16 vCPUs (Intel Xeon).", "r²SCAN single point with band energies, 2 runs (28 atoms, 32 k-points): 31 s (bands at 56 k-points) and 32 s (bands at 197 k-points) on 16 vCPUs.", "r²SCAN single point with band energies, 4 runs (28 atoms, 32 k-points): from 19 s (bands at 1 k-point) to 24 s (bands at 17 k-points) on 4 vCPUs (Intel Xeon), summing to 88 s.", "Together these used 62 vCPU-minutes."]}}